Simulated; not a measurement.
{"formula": "BaCdScF7", "space_group": "Cmcm", "property": "refractive index and optical absorption", "method": {"name": "r²SCAN by independent particles, moved to HSE06's gap, without excitons, local fields, phonons or spin–orbit coupling", "program": "dft", "known_error": "In our tests on 54 crystals with direct gaps over 1.2 eV, it missed the refractive index measured below the gap by 3% on average, while Abbe numbers were about a quarter too high, and absorption near the edge was often only half the measured."}, "notes": ["The onsets rest on HSE06's gap, which is too narrow in such halides, and leave out excitons, which lower a real edge and so take back part of that error. In our tests on five, that gap lay from 1.5 eV under the measured edge of absorption to 0.3 above it.", "The remaining notes are on the crystal's structure and ground state.", "The gap of a halide in r²SCAN is typically 25 to 35% too narrow, by our tests."], "values": {"refractive_index_at_long_wavelengths": 1.57, "electronic_permittivity": 2.46, "refractive_index_at_589_nm": 1.58, "refractive_index_at_589_nm_by_polarisation": {"along a": 1.59, "along b": 1.58, "along c": 1.57}, "birefringence_at_long_wavelengths": 0.016, "birefringence_at_589_nm": 0.017, "abbe_number": 81, "onset_of_direct_absorption_at_1_per_μm_eV": 7.52, "onset_above_band_gap_eV": 0.36, "onset_of_direct_absorption_at_10_per_μm_eV": 8.27, "direct_absorption_at_589_nm_per_μm": 0, "efficiency_of_an_ideal_solar_cell_0.5_μm_thick_by_direct_absorption_percent": 0.0}, "structure": {"cell": {"a": 5.432, "b": 13.318, "c": 7.601}, "sites": [["Ba", "4c", 0, 0.2963, 0.25], ["Cd", "4a", 0, 0, 0], ["Sc", "4c", 0, 0.6087, 0.25], ["F", "4c", 0, 0.7602, 0.25], ["F", "8g", 0.2397, 0.481, 0.25], ["F", "16h", 0.2499, 0.3643, 0.553]], "relaxed_in": "r²SCAN", "starting_structure": "a guess, made by putting other elements into another crystal's structure, and relaxing or resizing it with learned potentials"}, "ground_state": {"method": "r²SCAN", "program": "dft", "energy_above_hull_meV_per_atom": 3, "magnetic_order": "none"}, "notes_on_the_results": {"notes": ["Every transition is moved up by 1.44 eV, which makes the least direct gap 7.24 eV, as in HSE06. The band gap in HSE06 is 7.16 eV, and without phonons nothing is absorbed between the two.", "The transition across r²SCAN's least direct gap, at Γ, is forbidden or nearly so: its Kane energy 2|p|²/m is under 0.01 eV. The first transition at that point whose mean Kane energy is 1 eV or more lies 0.53 eV higher.", "Some polarisation reaches 1 per μm at 7.42 eV, and at 7.75 eV all of them do, a spread of 0.33 eV. By axis, it is first reached at 7.53 eV along a, 7.75 eV along b and 7.42 eV along c.", "Up to 14 eV, the mean ε₂, smoothed by 0.1 eV, has peaks of 2.0 at 9.8 eV and 3.1 at 11.5 eV."]}, "run_times": {"this_property": ["HSE06 single point (20 atoms, 32 k-points): 25 s on 16 vCPUs (Intel Xeon).", "r²SCAN single point with independent-particle optics (20 atoms, 72 k-points, 36-point k-mesh for the optics, 174 bands, k·p interpolation between the k-points): 2.6 min on 4 vCPUs (Intel Xeon).", "r²SCAN single point with independent-particle optics (20 atoms, 72 k-points, 1 k-point for the optics, 61 empty bands): 41 s on 4 vCPUs (Intel Xeon).", "Together these used 20 vCPU-minutes."]}}